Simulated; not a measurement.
{"formula": "Rb4Mg3H10", "space_group": "I4/mmm", "property": "refractive index and optical absorption", "method": {"name": "r²SCAN by independent particles, moved to HSE06's gap, without excitons, local fields, phonons or spin–orbit coupling", "program": "dft", "known_error": "In our tests on 54 crystals with direct gaps over 1.2 eV, it missed the refractive index measured below the gap by 3% on average, while Abbe numbers were about a quarter too high, and absorption near the edge was often only half the measured."}, "notes": ["The onsets share the error of HSE06's gap. In our tests on 150 semiconductors to which it gave 1 to 4 eV, HSE06 missed the measured gap by 0.3 eV on average, and was up to about 1 eV too narrow in ionic ones.", "Coordinates of k are in the reciprocal axes of the conventional cell.", "The remaining notes are on the crystal's structure and ground state.", "The gap in r²SCAN is typically 20 to 30% too narrow, by our tests."], "caution": "The crystal's structure or ground state is in some doubt; see the notes after the results.", "values": {"refractive_index_at_long_wavelengths": 1.78, "electronic_permittivity": 3.15, "refractive_index_at_589_nm": 1.82, "birefringence_at_long_wavelengths": 0.003, "birefringence_at_589_nm": 0.003, "abbe_number": 24, "onset_of_direct_absorption_at_1_per_μm_eV": 4.82, "onset_above_band_gap_eV": 1.02, "onset_of_direct_absorption_at_10_per_μm_eV": 5.25, "direct_absorption_at_589_nm_per_μm": 0, "efficiency_of_an_ideal_solar_cell_0.5_μm_thick_by_direct_absorption_percent": 0.0}, "structure": {"cell": {"a": 4.117, "c": 30.527}, "sites": [["Rb", "4e", 0, 0, 0.2991], ["Rb", "4e", 0, 0, 0.4332], ["Mg", "2a", 0, 0, 0], ["Mg", "4e", 0, 0, 0.1341], ["H", "4c", 0, 0.5, 0], ["H", "4e", 0, 0, 0.0669], ["H", "4e", 0, 0, 0.1991], ["H", "8g", 0, 0.5, 0.1341]], "relaxed_in": "r²SCAN", "starting_structure": "a calculated one from the Alexandria database"}, "ground_state": {"method": "r²SCAN", "program": "dft", "energy_above_hull_meV_per_atom": 6, "magnetic_order": "none"}, "notes_on_the_results": {"notes": ["Every transition is moved up by 0.49 eV, which makes the least direct gap 4.70 eV, as in HSE06. The band gap in HSE06 is 3.81 eV, and without phonons nothing is absorbed between the two.", "The transition across r²SCAN's least direct gap, at a point near k = (0.51, 0, 0.15), is weak: its Kane energy 2|p|²/m is 0.32 eV, as a mean over polarisations (0.00 across c and 0.97 along c). The first transition at that point whose mean Kane energy is 1 eV or more lies 0.93 eV higher.", "Some polarisation reaches 1 per μm at 4.71 eV, and at 4.97 eV all of them do, a spread of 0.27 eV. By axis, it is first reached at 4.97 eV across c and 4.71 eV along c.", "Up to 12 eV, the mean ε₂, smoothed by 0.1 eV, has peaks of 6.4 at 6.6 eV and 3.2 at 9.4 eV.", "The remaining notes are on the crystal's structure and ground state.", "The crystal lies 6 meV per atom above another structure of this formula, one from the Materials Project in space group Cmce."]}, "run_times": {"this_property": ["HSE06 single point with band energies (17 atoms, 25 k-points, bands at 5 k-points): 11 s on 16 vCPUs (Intel Xeon).", "r²SCAN single point with independent-particle optics (17 atoms, 81 k-points, 93 bands, k·p interpolation between the k-points): 93 s on 4 vCPUs (Intel Xeon).", "r²SCAN single point with independent-particle optics (17 atoms, 81 k-points, 1 k-point for the optics, 31 empty bands): 29 s on 4 vCPUs (Intel Xeon).", "Together these used 11 vCPU-minutes."]}}